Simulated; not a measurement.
{"formula": "MgCdSe2", "space_group": "P-4m2", "property": "point defect", "of": {"defect": "Se vacancy"}, "method": {"name": "r²SCAN+rVV10 supercell at one k-point, searched from several starting structures in PBEsol, corrected for its size, and set against HSE06's band edges", "program": "VASP 6.6.1, with our DFT code for the band edges and the permittivity, and pydefect 0.10.1 for the correction", "known_error": "Seven anion vacancies' levels were 0.6 eV from measured ones on average; formation energies were 0.5 eV off for Schottky and Frenkel pairs, nearly all in halides, and a like calculation of neutral oxygen vacancies was 0.8 eV off."}, "notes": ["Charges from +2 to 0 were calculated, in a supercell of 48 atoms whose images lie 11.3 Å apart. There, at one k-point, VASP relaxed seven defect structures with PBEsol, and then, with r²SCAN+rVV10, the best at each charge that the defect held. A relaxation stops, often at its first step in the second functional, once it is predicted to gain under 4 meV more in the first or 8 meV in the second, and that gain is counted. One that runs out of steps may have up to 50 meV left. The size correction (after Kumagai and Oba) uses a static permittivity of 7.9 to 8.1 by axis.", "The remaining notes are on the crystal's structure and ground state.", "The gap in r²SCAN+rVV10 is typically 20 to 30% too narrow, by our tests."], "caution": "Some of these results are doubtful; see the notes after them.", "structure": {"cell": {"a": 4.259, "c": 5.991}, "sites": [["Mg", "1a", 0, 0, 0], ["Cd", "1c", 0.5, 0.5, 0.5], ["Se", "2g", 0, 0.5, 0.2388]], "relaxed_in": "r²SCAN+rVV10", "starting_structure": "a calculated one, made by putting other elements into a structure from the Materials Project or the Crystallography Open Database and relaxing it with the learned potential PET-OMat"}, "values": {"host_band_gap_eV": 2.49, "stable_charges": [2, 0], "further_charges_may_be_stable": true, "transition_levels": [{"charges": "+2/0", "above_valence_band_eV": 1.23, "below_conduction_band_eV": 1.27}], "formation_energy_with_fermi_level_at_valence_band_top_eV": {"+2": -0.52, "+1": 1.1, "0": 1.94}, "formation_energy_with_fermi_level_in_mid_gap_eV": 1.94, "growth_for_these_energies": {"favours_the_defect": "most", "chemical_potentials_from_elements_at_0_K_eV": {"Se": -1.45}, "in_equilibrium_with": ["the phases into which the crystal would decompose, in its place", "elemental Cd", "solid MgSe from the Materials Project"]}, "opposite_growth": {"chemical_potentials_from_elements_at_0_K_eV": {"Se": -0.07}, "in_equilibrium_with": ["the phases into which the crystal would decompose, in its place", "solid CdSe from the Materials Project", "solid MgSe₂ from the Materials Project"], "adds_to_formation_energy_eV": 1.39}, "capture_of_a_carrier": {"charge_before": 1, "captures": "hole", "zero_phonon_line_eV": 1.62, "relaxation_energy_eV": 1.2, "mean_phonon_energy_meV": 13, "huang_rhys_factor": 95.6, "classical_barrier_to_nonradiative_capture_eV": 0.04, "emission_peak_if_radiative_eV": null, "emission_width_at_300_K_eV": null}}, "ground_state": {"method": "r²SCAN+rVV10", "program": "our DFT code", "energy_above_hull_meV_per_atom": 14, "magnetic_order": "none"}, "notes_on_the_results": {"notes": ["Aligned by the mean electrostatic potential, HSE06's valence-band top lies 0.30 eV below r²SCAN+rVV10's, and its conduction-band bottom 0.17 eV above r²SCAN+rVV10's, whose gap is 2.02 eV with the supercell's settings. Unless it is said below, a deep level stays put while those edges move, so its depth changes by that edge's shift.", "The level (+2/0) takes more than one electron at once (negative U), and there the charge +1 lies 0.39 eV higher.", "At a charge of +2, its 2 nearest Mg (at first 2.57 Å away) move about 0.6 Å outwards, and its 2 nearest Cd (at first 2.64 Å away) move about 0.65 Å outwards. At a charge of 0, its 2 nearest Mg (at first 2.57 Å away) move about 0.05 Å outwards, and its 2 nearest Cd (at first 2.64 Å away) move about 0.75 Å inwards.", "These energies put the crystal 14 meV per atom above its competing phases, which is within the functional's error, so the chemical potentials are those at which those phases coexist.", "At a charge of +1 the defect can capture a hole from the valence-band top, which frees 1.62 eV. The atoms then move, by 12.3 amu^½ Å in mass-weighted distance, and give 1.20 eV to phonons, so the emission peaks at 0.41 eV. Of that relaxation, 0.17 eV is the correction for the cell's size, mostly for the ions' polarisation beyond it. The motion and its forces are only those within the cell. By the forces that set off that motion, the phonons' mean energy is 13 meV, and so the Huang–Rhys factor is 96. That makes the band 0.29 eV wide at half its height in the cold, and 0.59 eV at 300 K. The two states' parabolas cross 0.04 eV up, which is the classical barrier to capture without light. Any error in HSE06's gap passes into these energies. This capture is at the level (+2/+1), 1.62 eV above the valence-band top and 0.87 eV below the conduction-band bottom. That isn't among the levels above, since the state at a charge of +1 misses being stable by 0.39 eV where it comes nearest. In that state, with one unpaired electron and 38% of the atoms' spin on two Cd, its 2 nearest Mg (at first 2.57 Å away) move about 0.3 Å outwards, and its 2 nearest Cd (at first 2.64 Å away) move about 0.15 Å inwards. Stiff modes rule the phonons' mean energy, so the Huang–Rhys factor is a lower bound. By these energies so much of what the capture frees goes to phonons that it would hardly give light, so its peak and width are only for information. In our tests in GaN, this method's emission peaks were 0.15 to 0.9 eV too low.", "No run was made at a negative charge, since the search stops where PBEsol shows no level of the defect's own for more electrons, so such a state isn't ruled out.", "With the Fermi level less than 0.26 eV above the valence-band top its energy is below zero, so it would form until it had pushed the Fermi level back.", "HSE06 often makes so wide a gap too narrow, by a few tenths of an eV or, in the widest, by over 2 eV, so levels may lie further from one edge or both than is given, and one just inside the true gap may be missed. The edges' error also passes into the formation energies of charged states, and of those with a shallow or localised carrier."]}, "run_times": {"this_property": ["Our DFT code, r²SCAN single point, 2 runs (4 atoms): 3 s (96 k-points) and 7 s (360 k-points) on 4 vCPUs (Intel Xeon).", "Our DFT code, r²SCAN single point with band energies, 3 runs (4 atoms): from 4 s (96 k-points, bands at 3 k-points) to 7 s (96 k-points, bands at 78 k-points) on 4 vCPUs (Intel Xeon), summing to 16 s.", "Our DFT code, HSE06 single point (4 atoms, 108 k-points): 14 s on 16 vCPUs (Intel Xeon).", "Our DFT code, r²SCAN DFPT Γ-point phonons, permittivity and Born charges with their ground state (4 atoms, 150 k-points, 600-point k-mesh for the field's response in a reduced basis): 3.1 min on 4 vCPUs (Intel Xeon).", "pydefect, finite-size charge corrections, 8 runs: 2 s each on 4 vCPUs (AMD EPYC), summing to 16 s.", "Its runs, timed or not, include those on the perfect crystal, and any on an element, but not those behind its hull of competing phases."]}}